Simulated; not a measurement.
{"series": "Responses to fields and strains: ZrO2 with 2 X on cation sites and 2 anion vacancies, in a cell of 32 formula units, as a (001) film at -2% strain", "what_changes": "the element X", "about": "These values are gathered from the members' own records, and the series may have further members that aren't given here. A pair of members is compared in the methods that have both. The methods disagree on it if two put it in opposite orders, each by more than any stated margin, and it's otherwise too close to tell if one is within that margin. Signs are counted likewise. A percentage is null where the mean size is within the margin. Agreement between methods doesn't show that they're right.", "quantities": [{"quantity": "the polar phase's static permittivity normal to the film", "methods_and_checks": ["DFT, for one domain at 0 K, from structures that the learned potential PET-MAD proposed. Each functional has its own relaxations. Against measurements, the static permittivity of stress-free cells in r²SCAN+rVV10 had errors of −31 to +145% (8 values) in HfO2 and its alloys and −11 to +27% (6 values) in ZrO2 and its alloys."], "members": [{"member": "Sr", "r²SCAN+rVV10": 28.3, "r²SCAN": 28.7, "PBEsol": 29.2, "LDA": 29.2}, {"member": "Mg", "note": "No value in r²SCAN+rVV10. It distorted past our own limits for counting it as that phase, or changed its variant."}, {"member": "Ca", "note": "No value in r²SCAN+rVV10. It relaxed to a structure nearer to the cubic phase."}, {"member": "Ba", "r²SCAN+rVV10": 28.4, "r²SCAN": 29.0, "PBEsol": 29.3, "LDA": 28.0}], "agreement": {"margin": 0.3, "all methods": {"on_each_member's_sign": {"agree": 2, "disagree": 0}, "on_each_pair's_order": {"agree": 0, "disagree": 0, "too_close_to_tell": 1}}, "r²SCAN against r²SCAN+rVV10": {"on_each_member's_sign": {"agree": 2, "disagree": 0}, "on_each_pair's_order": {"agree": 0, "disagree": 0, "too_close_to_tell": 1}, "mean_difference": 0.5, "mean_absolute_difference_as_percent_of_the_mean_size": 1.8, "mean_absolute_difference_in_changes_between_members_as_percent_of_their_mean_size": null}, "PBEsol against r²SCAN+rVV10": {"on_each_member's_sign": {"agree": 2, "disagree": 0}, "on_each_pair's_order": {"agree": 0, "disagree": 0, "too_close_to_tell": 1}, "mean_difference": 0.9, "mean_absolute_difference_as_percent_of_the_mean_size": 3.2, "mean_absolute_difference_in_changes_between_members_as_percent_of_their_mean_size": null}, "LDA against r²SCAN+rVV10": {"on_each_member's_sign": {"agree": 2, "disagree": 0}, "on_each_pair's_order": {"agree": 0, "disagree": 0, "too_close_to_tell": 1}, "mean_difference": 0.25, "mean_absolute_difference_as_percent_of_the_mean_size": 2.3, "mean_absolute_difference_in_changes_between_members_as_percent_of_their_mean_size": null}}}, {"quantity": "the polar phase's e33, in C/m²", "methods_and_checks": ["DFT, for one domain at 0 K, from structures that the learned potential PET-MAD proposed. Each functional has its own relaxations. Signs are for an axis along the polarisation, as counted from the fluorite structure. This quantity wasn't checked against measurements in HfO2 or ZrO2."], "members": [{"member": "Sr", "r²SCAN": -0.84, "PBEsol": -1.01, "LDA": -1.44}, {"member": "Mg", "note": "No value in r²SCAN+rVV10. It distorted past our own limits for counting it as that phase, or changed its variant."}, {"member": "Ca", "note": "No value in r²SCAN+rVV10. It relaxed to a structure nearer to the cubic phase."}, {"member": "Ba", "r²SCAN": -0.87, "LDA": -1.48}]}, {"quantity": "the polar phase's d33 with its plane clamped, in pm/V", "methods_and_checks": ["DFT, for one domain at 0 K, from structures that the learned potential PET-MAD proposed. Each functional has its own relaxations. Signs are for an axis along the polarisation, as counted from the fluorite structure. This quantity wasn't checked against measurements in HfO2 or ZrO2."], "members": [{"member": "Sr", "r²SCAN": -2.32, "PBEsol": -2.86, "LDA": -3.89}, {"member": "Mg", "note": "No value in r²SCAN+rVV10. It distorted past our own limits for counting it as that phase, or changed its variant."}, {"member": "Ca", "note": "No value in r²SCAN+rVV10. It relaxed to a structure nearer to the cubic phase."}, {"member": "Ba", "r²SCAN": -2.6, "PBEsol": -3.37, "LDA": -4.37}]}, {"quantity": "the monoclinic phase's static permittivity normal to the film, with its long axis (when stress-free) along the film's normal and its twofold axis in the film's plane", "methods_and_checks": ["DFT, for one domain at 0 K, from structures that the learned potential PET-MAD proposed. Each functional has its own relaxations. Against measurements, the static permittivity of stress-free cells in r²SCAN+rVV10 had errors of −31 to +145% (8 values) in HfO2 and its alloys and −11 to +27% (6 values) in ZrO2 and its alloys."], "members": [{"member": "Sr", "r²SCAN+rVV10": 17.2, "r²SCAN": 17.3, "PBEsol": 17.7, "LDA": 17.1}, {"member": "Mg", "r²SCAN+rVV10": 16.1, "r²SCAN": 16.2, "PBEsol": 16.5}, {"member": "Ca", "note": "In r²SCAN+rVV10 the monoclinic cell lies 30% of the way from the pure phase to the tetragonal phase, so its permittivity can be far from an undistorted one's.", "r²SCAN+rVV10": 16.5, "r²SCAN": 16.5, "PBEsol": 16.9}, {"member": "Ba", "r²SCAN+rVV10": 17.4, "r²SCAN": 17.6, "PBEsol": 17.7, "LDA": 16.8}], "agreement": {"margin": 0.2, "all methods": {"on_each_member's_sign": {"agree": 4, "disagree": 0}, "on_each_pair's_order": {"agree": 5, "disagree": 1}}, "r²SCAN against r²SCAN+rVV10": {"on_each_member's_sign": {"agree": 4, "disagree": 0}, "on_each_pair's_order": {"agree": 5, "disagree": 0, "too_close_to_tell": 1}, "mean_difference": 0.1, "mean_absolute_difference_as_percent_of_the_mean_size": 0.6, "mean_absolute_difference_in_changes_between_members_as_percent_of_their_mean_size": 13.0}, "PBEsol against r²SCAN+rVV10": {"on_each_member's_sign": {"agree": 4, "disagree": 0}, "on_each_pair's_order": {"agree": 5, "disagree": 0, "too_close_to_tell": 1}, "mean_difference": 0.4, "mean_absolute_difference_as_percent_of_the_mean_size": 2.4, "mean_absolute_difference_in_changes_between_members_as_percent_of_their_mean_size": 13.0}, "LDA against r²SCAN+rVV10": {"on_each_member's_sign": {"agree": 2, "disagree": 0}, "on_each_pair's_order": {"agree": 0, "disagree": 0, "too_close_to_tell": 1}, "mean_difference": -0.35, "mean_absolute_difference_as_percent_of_the_mean_size": 2.0, "mean_absolute_difference_in_changes_between_members_as_percent_of_their_mean_size": null}}}, {"quantity": "the tetragonal phase's static permittivity normal to the film, with its fourfold axis along the film's normal", "methods_and_checks": ["DFT, for one domain at 0 K, from structures that the learned potential PET-MAD proposed. Each functional has its own relaxations. Against measurements, the static permittivity of stress-free cells in r²SCAN+rVV10 had errors of −31 to +145% (8 values) in HfO2 and its alloys and −11 to +27% (6 values) in ZrO2 and its alloys."], "members": [{"member": "Mg", "r²SCAN+rVV10": 20.4, "r²SCAN": 20.4, "PBEsol": 21.9}, {"member": "Ca", "r²SCAN+rVV10": 22.0, "r²SCAN": 22.3, "PBEsol": 23.7}, {"member": "Ba", "note": "In every method the tetragonal cell has distorted with the cell's own period, and only 40 to 62% of the Hf and Zr that could have eight bonds keep them. That can halve its permittivity.", "r²SCAN+rVV10": 25.1, "r²SCAN": 25.9, "PBEsol": 27.3, "LDA": 27.2}], "agreement": {"margin": 0.3, "all methods": {"on_each_member's_sign": {"agree": 3, "disagree": 0}, "on_each_pair's_order": {"agree": 3, "disagree": 0}}, "r²SCAN against r²SCAN+rVV10": {"on_each_member's_sign": {"agree": 3, "disagree": 0}, "on_each_pair's_order": {"agree": 3, "disagree": 0}, "mean_difference": 0.367, "mean_absolute_difference_as_percent_of_the_mean_size": 1.6, "mean_absolute_difference_in_changes_between_members_as_percent_of_their_mean_size": 17.0}, "PBEsol against r²SCAN+rVV10": {"on_each_member's_sign": {"agree": 3, "disagree": 0}, "on_each_pair's_order": {"agree": 3, "disagree": 0}, "mean_difference": 1.8, "mean_absolute_difference_as_percent_of_the_mean_size": 8.0, "mean_absolute_difference_in_changes_between_members_as_percent_of_their_mean_size": 14.9}}}]}